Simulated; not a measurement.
{"formula": "Sr2CoCuP2", "space_group": "P-6m2", "property": "plasma frequency and Fermi velocity", "method": {"name": "r²SCAN", "program": "The DFT code and BoltzTraP2 26.3.1", "known_error": "In our tests on 28 metals, its plasma frequencies missed the measured ones by 13% in the median and were mostly too high, most of all in the magnets Fe and FeSn, at 1.7 and 2.6 times the measured."}, "notes": ["BoltzTraP2 interpolated the bands from 195 irreducible k-points. The sums over the Fermi surface are at 300 K, without spin–orbit coupling, averaged over magnetic domains. The plasma frequency is Drude's, unscreened. All electrons are taken to have one mean free path λ, which isn't calculated. Correlations that make electrons heavier are left out.", "These are the figures of the magnetic order that is given, and can change much with that order.", "The remaining notes are on the crystal's structure and ground state.", "r²SCAN puts the magnetic metals Cr, Fe and Co too low in energy beside many of their compounds, so one that has been made can seem unstable, most of all where that element is among its competing phases.", "r²SCAN can give a metal moments that are too large, or that the real one lacks, and can choose the wrong order."], "caution": "Some of these results are doubtful; see the notes after them.", "values": {"plasma_frequency_eV": 0.3, "rms_fermi_velocity_1e5_m_per_s": 1.46, "resistivity_times_mean_free_path_1e-16_ohm_m2": 876, "lowest_plasma_frequency_eV": 0.18, "highest_plasma_frequency_eV": 0.34, "resistivity_times_mean_free_path_along_best_axis_1e-16_ohm_m2": 683, "resistivity_times_mean_free_path_along_worst_axis_1e-16_ohm_m2": null}, "structure": {"cell": {"a": 4.074, "c": 8.673}, "sites": [["Sr", "2g", 0, 0, 0.2527], ["Co", "1c", "1/3", "2/3", 0], ["Cu", "1f", "2/3", "1/3", 0.5], ["P", "1d", "1/3", "2/3", 0.5], ["P", "1e", "2/3", "1/3", 0]], "relaxed_in": "r²SCAN", "starting_structure": "a calculated one from the Open Quantum Materials Database"}, "ground_state": {"method": "r²SCAN", "program": "dft", "energy_above_hull_meV_per_atom": 84, "magnetic_order": "antiferromagnetic"}, "notes_on_the_results": {"notes": ["The plasma frequency is 0.34 eV in the ab plane and 0.18 along c, with a root mean square of 0.30. On their own k-mesh, these sums have 0.033 states per eV and atom at the Fermi level.", "The resistivity times λ is 683 × 10⁻¹⁶ Ω m² in the ab plane and 2000 along c, with a harmonic mean of 876. A product of over 999 isn't given as a value, since it is only rough, and the k-mesh's noise can make it far too low.", "A plasma frequency under 0.2 eV may be mostly the k-mesh's noise.", "In this method it has few carriers, whose number rests on a slight overlap of the bands, so these figures are only rough.", "The remaining notes are on the crystal's structure and ground state.", "In its magnetic order, a distortion strains the crystal by up to 0.2% and shifts atoms by up to 0.07 Å, which is averaged out in the structure that is given.", "The ground state's bands, in r²SCAN, touch or overlap only slightly, and that functional can close a real gap."]}, "run_times": {"this_property": ["r²SCAN single point with band energies, 5 runs (24 atoms, 384 k-points, spin-polarised): from 3.2 min (bands at 36 k-points) to 13 min (bands at 195 k-points) on 16 vCPUs, summing to 38 min.", "BoltzTraP2, band interpolation and Boltzmann transport, 3 runs (24 atoms, 14 bands): from 3 s (80 irreducible k-points) to 4 s (36 irreducible k-points) on 4 vCPUs (Intel Xeon), summing to 10 s.", "Together these used 10 vCPU-hours."]}}